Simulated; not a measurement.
{"formula": "La2Pt3CuSi4", "space_group": "P-4m2", "property": "surface energy and work function", "of": {"face": "(1 1 2)", "termination": "PtSi, with La2PtCuSi2 at 0.65 Å beneath it as cut"}, "method": {"name": "r²SCAN on a slab", "program": "dft", "known_error": "In our r²SCAN tests, work functions were 0.2 eV too low on average and up to 0.7 (37 faces of 16 crystals), and five elements' mean surface energies within 21% of measurement; compounds' are untested."}, "notes": ["The surface stress is rough: in our test on one face of a metal, it went from 0.8 to 1.9 N/m with the mesh and the thickness.", "The cut breaks 11.4 La–Si (3.25 to 3.26 Å), 8.6 La–Pt (3.27 to 3.28 Å), 8.6 Pt–Si (2.44 to 2.49 Å), 2.9 Cu–Si (2.49 Å), 2.9 La–Cu (3.27 Å) and 2.9 Pt–Cu (3.02 Å) bonds per nm², for the two new faces together.", "The slab is bare and stoichiometric. A learned potential (PET-OMat) chose its cut and starting positions, from which r²SCAN relaxed it. A reconstruction may have been missed, and no other thickness was tried.", "The values leave out spin–orbit coupling."], "structure": {"cell": {"a": 4.272, "c": 9.897}, "sites": [["La", "2g", 0, 0.5, 0.2507], ["Pt", "1a", 0, 0, 0], ["Pt", "2g", 0, 0.5, 0.6199], ["Cu", "1b", 0.5, 0.5, 0], ["Si", "1c", 0.5, 0.5, 0.5], ["Si", "1d", 0, 0, 0.5], ["Si", "2g", 0, 0.5, 0.8714]], "relaxed_in": "r²SCAN", "starting_structure": "a calculated one from the Alexandria database", "slab": {"atoms": 40, "thickness_A": 10.3, "surface_cell": {"a": 6.04, "b": 11.6, "gamma": 90.0}}}, "values": {"surface_energy_J_per_m2": 1.32, "work_function_eV": 3.83, "tensile_surface_stress_averaged_over_directions_N_per_m": 1.0, "outer_atoms_move_out_from_slab_middle_A": {"Si": -0.23, "Pt": -0.34}}, "ground_state": {"method": "r²SCAN", "program": "dft", "energy_above_hull_meV_per_atom": 0, "magnetic_order": "none"}, "run_times": {"this_property": ["The learned potential PET-OMat, first guess at the structure, which DFT may not use (10 atoms): 7 s on 4 vCPUs (AMD EPYC).", "The learned potential PET-OMat, screening and relaxations of candidate slabs, 3 runs (at most 112 atoms): from 29 s (1 face) to 3.6 min (13 faces) on 16 vCPUs, summing to 4.7 min.", "r²SCAN relaxation in a fixed cell, 4 runs (cell with vacuum): from 44 s (20 atoms, 81 k-points, 4 steps) to 2.5 min (30 atoms, 36 k-points, 6 steps) on 16 vCPUs, summing to 5.0 min.", "r²SCAN single point, 8 runs: from 17 s (10 atoms, 1,183 k-points) to 93 s (40 atoms, 91 k-points, cell with vacuum) on 16 vCPUs, summing to 7.0 min.", "Together these used 4.5 vCPU-hours.", "These runs were for 4 cuts of its faces together."]}}